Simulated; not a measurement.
{"fragment": "Si(CH3)2(CHCH2)", "formula": "SiC4H9", "face": "Cu(111)", "about": "Part of a network of reactions for the thermal atomic layer deposition of Cu on itself. The slab was cut from the crystal at rev-vdW-DF2's lattice (a = 3.608 Å), and is 6.2 Å thick, with its lowest 50% of atoms held. In rev-vdW-DF2's tests of this slab with Cl, CO and an adatom, a finer k-mesh than the energies' moved an energy of adsorption by up to 0.02 eV (1.4%), a wider cell (where the site was the same) by 0.03 eV (2.2%), and more held layers by 0.04 eV (3.0%), where the percentages are of those energies' mean size.", "method": "Plane-wave PAW DFT. rev-vdW-DF2 made the structures and vibrations, from starts that learned potentials proposed, and r²SCAN+rVV10, optB88-vdW and RPBE are single points on those structures. optB88-vdW is close kin to rev-vdW-DF2, so their agreement shows little, and RPBE has no dispersion, so it binds large fragments too weakly. A star marks what is adsorbed. Each fragment is alone in its cell on a clean face, where a film that grows is crowded and rough. Energies are electronic, with no zero-point energy unless they say so. The slab is Cu64, with its lowest 32 atoms held, in a cell of 0.90 nm² by 22.5 Å, with a dipole correction. Its k-mesh is 2×2 shifted for structures and 4×4 shifted for energies, which are extrapolated from a Gaussian smearing of 0.2 eV. Each energy had a search for lower electronic states. rev-vdW-DF2's also tested for a magnet, and the other methods have spin only where it found one. Free molecules and solids were relaxed in rev-vdW-DF2 too, in cells and meshes of their own, and each method has one cutoff for them and the slab. Atoms count as bonded within 1.22 times the sum of their covalent radii plus 0.1 Å, and hollows of different stacking aren't told apart. Wavenumbers are with the slab held still, so by the reduced mass the stretch of a bond to one of its atoms is too low, by up to about half where that atom is much the lighter.", "search": "The learned potential PET-MAD relaxed 112 starts, which were made by docking it at random sites. It then tried 96 changes to the lowest. Another learned potential relaxed 144 more starts. DFT relaxed 5 of the proposed structures.", "known_errors": ["Against 9 binding energies of H, O and small molecules on Ru, Rh and Ir, derived from measurements, the mean absolute error was 0.33 eV (29% of the mean size) in rev-vdW-DF2, 0.49 (43%) in r²SCAN+rVV10, 0.33 (29%) in optB88-vdW and 0.29 (25%) in RPBE. In rev-vdW-DF2, all of them were too strong. RPBE's error is mostly that of NH₃ and two alkanes, which it binds too weakly or not at all. In rev-vdW-DF2, 7 differences between them of over 0.2 eV (0.61 on average) were 25% off, and 100% had the right sign. So rev-vdW-DF2 missed our pass mark (0.2 eV and 25%, with differences under 50% off and 85% right in sign). Trends between faces are barely tested. No measured case had a halogen, a precursor or a large ligand, or was on Mo or a compound.", "A random 75 early fragments were searched again, about three times as hard and from another seed. In rev-vdW-DF2 that found a state over 0.1 eV lower (3% of a mean formation energy) in 6 of them, by at most 0.8 eV. The larger ones among them had had about 50 to 65 starts on PET-MAD, where later ones have 112."], "first_starts_that_became_something_else_on_PET-MAD": {"Si(CH2CH)(CH3)2*": 2, "cyclo[CH2CHSi(CH3)2]*": 1}, "formation_energy_eV": {"reaction": "4 CH4(g) + SiH4(g) → Si(CH3)2(CHCH2)* + 5.5 H2(g)", "rev-vdW-DF2": 2.07, "r²SCAN+rVV10": 2.05, "optB88-vdW": 2.03, "RPBE": 3.69, "range": "1.66 eV, 67% of their mean size (0.04 eV without RPBE)", "signs": "agree"}, "in_rev-vdW-DF2": {"bonded": "C to 1 Cu (×2); Si to 2 Cu", "bonds_to_the_slab_Å": {"C1–Cu(s)": [2.29], "C4–Cu(s)": [2.21], "Si6–Cu(s)": [2.49, 2.54]}, "own_bonds_Å": {"C1–C4": 1.38, "C4–Si6": 1.89, "Si6–C7": 1.89, "Si6–C11": 1.9}, "bader_charge_e": 0.01, "bader_charges_e": {"C1": -0.13, "C4": -0.74, "Si6": 2.08, "C7": -0.69, "C11": -0.68}, "work_function_eV": {"clean": 5.02, "with_it": 4.25}, "d_band_centre_of_the_bonded_atoms_when_clean_eV": -2.44, "largest_move_of_a_slab_atom_Å": 0.23, "wavenumbers_cm-1": "27 44 56 112 141 148 173 177 188 201 247 332 360 572 607 655 665 718 747 780 833 870 928 972 1213 1216 1228 1322 1384 1394 1394 1407 1470 2915 2919 2986 2998 3000 3004 3017 3017 3084", "poses_and_their_eV_above_it_on_the_structures_mesh": [["C to 1 Cu (×2); Si to 2 Cu", 0.0], ["C to 1 Cu (×2); Si to 3 Cu", 0.01], ["C to 1 Cu (×2); Si to 3 Cu", 0.02], ["C to 1 Cu; Si to 3 Cu", 0.02]], "structure_Å": "C1 0.00 0.00 2.37; H2 -0.71 0.82 2.55; H3 -0.41 -1.01 2.45; C4 1.36 0.22 2.35; H5 1.70 1.26 2.47; Si6 2.69 -1.12 2.19; C7 4.21 -0.51 3.14; H8 5.04 -1.22 3.02; H9 4.55 0.47 2.80; H10 3.95 -0.45 4.22; C11 2.07 -2.66 3.11; H12 1.95 -2.39 4.17; H13 1.11 -3.04 2.73; H14 2.81 -3.47 3.03; Cu(s) 0.79 0.02 0.22; Cu(s) 3.38 -0.04 0.00; Cu(s) 2.14 -2.21 0.02"}, "run_times": ["a search for a fragment's poses with the learned potential PET-MAD (78 atoms): 777 s on 16 vCPUs (Intel Xeon).", "relaxations with a learned potential, and not DFT (78 atoms): 21 s on one shared H100.", "rev-vdW-DF2 relaxation of a slab, 6 runs (64 to 78 atoms): 33 to 722 s each on 16 vCPUs (AMD EPYC, Intel Xeon).", "rev-vdW-DF2 single point on a slab, with a search for lower electronic states, 4 runs (64 to 78 atoms): 61 to 374 s each on 16 vCPUs (AMD EPYC, Intel Xeon).", "r²SCAN+rVV10 single point on a slab, with a search for lower electronic states, 2 runs (64 to 78 atoms): 156 to 184 s each on 16 vCPUs (AMD EPYC).", "optB88-vdW single point on a slab, with a search for lower electronic states, 2 runs (64 to 78 atoms): 51 to 109 s each on 16 vCPUs (AMD EPYC, Intel Xeon).", "RPBE single point on a slab, with a search for lower electronic states, 2 runs (64 to 78 atoms): 42 to 65 s each on 16 vCPUs (AMD EPYC).", "rev-vdW-DF2 force constants of an adsorbate by finite differences in the DFT code, 3 runs (78 atoms): 405 to 682 s each on 16 vCPUs (AMD EPYC)."]}